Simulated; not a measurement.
{"fragment": "SiH3OC(CH3)(CHC(CH3)(O))", "formula": "SiC5H10O2", "face": "Ir(100)", "about": "Part of a network of reactions for the thermal atomic layer deposition of Ir on itself. The slab was cut from the crystal at rev-vdW-DF2's lattice (a = 3.859 Å), and is 7.7 Å thick, with its lowest 60% of atoms held. In rev-vdW-DF2 its surface energy is 22% above that of the lowest face that was tried, (111). In rev-vdW-DF2's tests of this slab with Cl, CO and an adatom, a finer k-mesh than the energies' moved an energy of adsorption by up to 0.009 eV (0.5%), a wider cell (where the site was the same) by 0.02 eV (0.9%), and more held layers by 0.06 eV (3.3%), where the percentages are of those energies' mean size. This face is as it was cut. A real clean Ir(100) takes on a denser, nearly hexagonal top layer, which many adsorbates undo, and which wasn't calculated.", "method": "Plane-wave PAW DFT. rev-vdW-DF2 made the structures and vibrations, from starts that learned potentials proposed, and r²SCAN+rVV10, optB88-vdW and RPBE are single points on those structures. optB88-vdW is close kin to rev-vdW-DF2, so their agreement shows little, and RPBE has no dispersion, so it binds large fragments too weakly. A star marks what is adsorbed. Each fragment is alone in its cell on a clean face, where a film that grows is crowded and rough. Energies are electronic, with no zero-point energy unless they say so. The slab is Ir80, with its lowest 48 atoms held, in a cell of 1.19 nm² by 25 Å, with a dipole correction. Its k-mesh is 2×2 shifted for structures and 3×3 shifted for energies, which are extrapolated from a Gaussian smearing of 0.2 eV. Each energy had a search for lower electronic states. rev-vdW-DF2's also tested for a magnet, and the other methods have spin only where it found one. Free molecules and solids were relaxed in rev-vdW-DF2 too, in cells and meshes of their own, and each method has one cutoff for them and the slab. Atoms count as bonded within 1.22 times the sum of their covalent radii plus 0.1 Å, and hollows of different stacking aren't told apart. Wavenumbers are with the slab held still, so by the reduced mass the stretch of a bond to one of its atoms is too low, by up to about half where that atom is much the lighter.", "search": "The learned potential PET-MAD relaxed 112 starts, which were made by bringing the free molecule down onto the face, so a form that lies behind a barrier isn't among them. It then tried 96 changes to the lowest. Another learned potential relaxed 144 more starts. DFT relaxed 3 of the proposed structures.", "known_errors": ["Against 9 binding energies of H, O and small molecules on Ru, Rh and Ir, derived from measurements, the mean absolute error was 0.33 eV (29% of the mean size) in rev-vdW-DF2, 0.49 (43%) in r²SCAN+rVV10, 0.33 (29%) in optB88-vdW and 0.29 (25%) in RPBE. In rev-vdW-DF2, all of them were too strong. RPBE's error is mostly that of NH₃ and two alkanes, which it binds too weakly or not at all. In rev-vdW-DF2, 7 differences between them of over 0.2 eV (0.61 on average) were 25% off, and 100% had the right sign. So rev-vdW-DF2 missed our pass mark (0.2 eV and 25%, with differences under 50% off and 85% right in sign). Trends between faces are barely tested. No measured case had a halogen, a precursor or a large ligand, or was on Mo or a compound.", "A random 75 early fragments were searched again, about three times as hard and from another seed. In rev-vdW-DF2 that found a state over 0.1 eV lower (3% of a mean formation energy) in 6 of them, by at most 0.8 eV. The larger ones among them had had about 50 to 65 starts on PET-MAD, where later ones have 112."], "first_starts_that_became_something_else_on_PET-MAD": {"SiHOC(CH3)(CHC(CH3)(O))* + 2 H*": 47, "SiOC(CH3)(CHC(CH3)(O))* + 3 H*": 32, "SiH2OC(CH3)(CHC(CH3)(O))* + H*": 12, "acac* + SiH* + 2 H*": 1}, "adsorption_energy_eV": {"reaction": "SiH3OC(CH3)(CHC(CH3)(O))(g) → SiH3OC(CH3)(CHC(CH3)(O))*", "rev-vdW-DF2": -2.09, "r²SCAN+rVV10": -2.53, "optB88-vdW": -2.08, "RPBE": -0.05, "range": "2.48 eV, 147% of their mean size (0.45 eV without RPBE)", "signs": "agree"}, "formation_energy_eV": {"reaction": "5 CH4(g) + 2 H2O(g) + SiH4(g) → SiH3OC(CH3)(CHC(CH3)(O))* + 9 H2(g)", "rev-vdW-DF2": 3.06, "r²SCAN+rVV10": 3.3, "optB88-vdW": 2.92, "RPBE": 6.16, "range": "3.24 eV, 84% of their mean size (0.38 eV without RPBE)", "signs": "agree"}, "desorption": {"about": "Whole, by detailed balance with an ideal gas, assuming that every collision sticks with no barrier, on 15 sites a nm². It may react sooner. The adsorbate's atoms vibrate harmonically on a rigid slab, with imaginary modes and those under 50 cm⁻¹ raised to that, which understates the entropy of what is loosely bound.", "°C": [200, 300, 400], "rev-vdW-DF2_zero_point_change_on_adsorbing_eV": -0.03, "free_energy_of_adsorption_at_10_Pa_eV": {"rev-vdW-DF2": [-0.6, -0.28, 0.03], "r²SCAN+rVV10": [-1.04, -0.73, -0.42], "optB88-vdW": [-0.59, -0.28, 0.03]}, "log10_rate_constant_per_s": {"rev-vdW-DF2": [-2.5, 1.3, 4.0], "r²SCAN+rVV10": [-7.3, -2.6, 0.6], "optB88-vdW": [-2.5, 1.4, 4.0], "range": [4.8, 4.0, 3.4]}, "unbound_at_this_structure_or_too_weakly_bound_for_a_rate_in": ["RPBE"]}, "in_rev-vdW-DF2": {"bonded": "C to 1 Ir (×3); O to 1 Ir (×2)", "bonds_to_the_slab_Å": {"C5–Ir(s)": [2.14], "O6–Ir(s)": [2.01], "C7–Ir(s)": [2.18], "C9–Ir(s)": [2.14], "O14–Ir(s)": [2.35]}, "own_bonds_Å": {"C1–C5": 1.52, "C5–O6": 1.39, "C5–C7": 1.51, "C7–C9": 1.45, "C9–C10": 1.51, "C9–O14": 1.43, "O14–Si15": 1.71, "Si15–H16": 1.48, "Si15–H17": 1.49, "Si15–H18": 1.49}, "bader_charge_e": -0.43, "bader_charges_e": {"C1": 0.03, "C5": 0.45, "O6": -0.93, "C7": -0.09, "C9": 0.37, "C10": 0.02, "O14": -1.3, "Si15": 2.77}, "work_function_eV": {"clean": 5.81, "with_it": 4.69}, "d_band_centre_of_the_bonded_atoms_when_clean_eV": -2.02, "largest_move_of_a_slab_atom_Å": 0.17, "wavenumbers_cm-1": "48 70 106 129 138 166 178 185 204 225 238 267 290 336 366 449 461 513 581 589 617 668 696 773 853 872 901 907 921 927 988 1004 1016 1060 1095 1145 1225 1334 1353 1361 1409 1417 1418 1422 2161 2192 2214 2901 2914 2971 2973 2995 3023 3031", "poses_and_their_eV_above_it_on_the_structures_mesh": [["C to 1 Ir (×3); O to 1 Ir (×2)", 0.0], ["C to 1 Ir (×2); O to 2 Ir", 0.1]], "structure_Å": "C1 0.00 0.00 3.07; H2 -0.18 -1.08 3.03; H3 -0.27 0.38 4.07; H4 1.07 0.18 2.90; C5 -0.82 0.73 2.01; O6 -0.50 2.08 1.98; C7 -2.32 0.58 2.09; H8 -2.79 1.49 2.48; C9 -3.17 -0.58 2.19; C10 -4.43 -0.50 3.01; H11 -5.17 -1.25 2.68; H12 -4.89 0.50 2.91; H13 -4.20 -0.67 4.08; O14 -2.61 -1.90 2.18; Si15 -2.63 -3.04 3.45; H16 -1.60 -4.03 3.06; H17 -3.99 -3.64 3.57; H18 -2.27 -2.31 4.69; Ir(s) -0.43 0.04 0.02; Ir(s) -0.42 2.78 0.10; Ir(s) -3.21 0.10 0.16; Ir(s) -3.17 -2.72 0.05"}, "run_times": ["a search for a fragment's poses with the learned potential PET-MAD (98 atoms): 1,583 s on 16 vCPUs (AMD EPYC).", "relaxations with a learned potential, and not DFT (98 atoms): 40 s on one shared H100.", "rev-vdW-DF2 relaxation of a slab, 4 runs (80 to 98 atoms): 58 to 547 s each on 16 vCPUs (AMD EPYC, Intel Xeon).", "rev-vdW-DF2 single point on a slab, with a search for lower electronic states, 3 runs (80 to 98 atoms): 29 to 890 s each on 16 vCPUs (AMD EPYC, Intel Xeon).", "r²SCAN+rVV10 single point on a slab, with a search for lower electronic states, 2 runs (80 to 98 atoms): 193 to 556 s each on 16 vCPUs (AMD EPYC, Intel Xeon).", "optB88-vdW single point on a slab, with a search for lower electronic states, 2 runs (80 to 98 atoms): 49 to 82 s each on 16 vCPUs (AMD EPYC).", "RPBE single point on a slab, with a search for lower electronic states, 2 runs (80 to 98 atoms): 56 to 79 s each on 16 vCPUs (AMD EPYC).", "rev-vdW-DF2 force constants of an adsorbate by finite differences in the DFT code, 3 runs (98 atoms): 765 to 1,507 s each on 16 vCPUs (AMD EPYC, Intel Xeon)."]}